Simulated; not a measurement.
{"formula": "Ti5NbFe4", "space_group": "P4/mmm", "property": "plasma frequency and Fermi velocity", "method": {"name": "r²SCAN", "program": "The DFT code and BoltzTraP2 26.3.1", "known_error": "In our tests on 28 metals, its plasma frequencies missed the measured ones by 13% in the median and were mostly too high, most of all in the magnets Fe and FeSn, at 1.7 and 2.6 times the measured."}, "notes": ["BoltzTraP2 interpolated the bands from 6486 irreducible k-points. The sums over the Fermi surface are at 300 K, without spin–orbit coupling. The plasma frequency is Drude's, unscreened. All electrons are taken to have one mean free path λ, which isn't calculated. Correlations that make electrons heavier are left out.", "The remaining notes are on the crystal's structure and ground state.", "r²SCAN puts the magnetic metals Cr, Fe and Co too low in energy beside many of their compounds, so one that has been made can seem unstable, most of all where that element is among its competing phases."], "values": {"plasma_frequency_eV": 3.12, "rms_fermi_velocity_1e5_m_per_s": 3.7, "resistivity_times_mean_free_path_1e-16_ohm_m2": 20.5, "lowest_plasma_frequency_eV": 2.22, "highest_plasma_frequency_eV": 3.48, "resistivity_times_mean_free_path_along_best_axis_1e-16_ohm_m2": 16.5, "resistivity_times_mean_free_path_along_worst_axis_1e-16_ohm_m2": 39.5}, "structure": {"cell": {"a": 2.947, "c": 15.729}, "sites": [["Ti", "1a", 0, 0, 0], ["Ti", "2g", 0, 0, 0.1864], ["Ti", "2g", 0, 0, 0.3723], ["Nb", "1d", 0.5, 0.5, 0.5], ["Fe", "2h", 0.5, 0.5, 0.0935], ["Fe", "2h", 0.5, 0.5, 0.2809]], "relaxed_in": "r²SCAN", "starting_structure": "a calculated one from the Alexandria database"}, "ground_state": {"method": "r²SCAN", "program": "dft", "energy_above_hull_meV_per_atom": 22, "magnetic_order": "none"}, "notes_on_the_results": {"notes": ["The plasma frequency is 3.48 eV in the ab plane and 2.22 along c, with a root mean square of 3.12. On their own k-mesh, these sums have 0.37 states per eV and atom at the Fermi level.", "The resistivity times λ is 16.5 × 10⁻¹⁶ Ω m² in the ab plane and 39.5 along c, with a harmonic mean of 20.5."]}, "run_times": {"this_property": ["r²SCAN single point with band energies (10 atoms, 507 k-points, bands at 63 k-points): 21 s on 4 vCPUs (AMD EPYC).", "r²SCAN single point with band energies, 16 runs (10 atoms, 507 k-points): from 13 s (bands at 320 k-points) to 31 s (bands at 1,192 k-points) on 16 vCPUs (AMD EPYC), summing to 5.9 min.", "BoltzTraP2, band interpolation and Boltzmann transport, 5 runs (10 atoms): from 5 s (8 bands, 63 irreducible k-points) to 44 s (9 bands, 2,384 irreducible k-points) on 4 vCPUs (AMD EPYC), summing to 72 s.", "BoltzTraP2, band interpolation and Boltzmann transport (10 atoms, 9 bands, 6,486 irreducible k-points): 3.8 min on 32 vCPUs (AMD EPYC).", "Together these used 3.7 vCPU-hours."]}}